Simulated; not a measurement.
{"formula": "TlCu4F7", "space_group": "Immm", "property": "orbital make-up of the electronic states", "method": {"name": "r²SCAN+U (U = 3 eV on Cu), with Löwdin's projections of the states", "program": "our DFT code", "known_error": "In our tests on eleven compounds of Cr to Ni, VASP's U, which acts on other orbitals than our DFT code's, gave the d states 1 to 9 points more of the valence edge, in one made the lowest empty state another band's, and moved the d states' centre up by up to 0.4 eV and the anion's p down by up to 0.6 in the five where those were compared, while another choice of orbitals often changes a share by 10 to 60% of itself."}, "notes": ["Our DFT code projects the states on free atoms' orbitals, made orthogonal by Löwdin's method, and our own script averages over energy, so counts and shares are approximate.", "A shell's centre is the mean energy of the middle 80% of its filled states, over all its element's atoms, and its marks are the means around their 10% and 90% points. Its count includes its share of the bonds, so a formally empty shell has one too.", "What a shell has below the lowest energy that is counted, as in the 2s bands of N, O and F, is left out, so its count can be short.", "Energies are from the Fermi level, and states are counted down to −12 eV, or −17 for Tl 6s. A shell may have gaps between its marks, so its centre is a mean and needn't be a level. Weight in a distant band can pull a mark far out, and the centre too.", "The U lowers the filled states of the shell that it acts on and raises the empty ones, so these figures depend on its size.", "Densities of states are of both spins, and are converged to about 5%, except beside narrow peaks and in dips. Those at the Fermi level are averaged over about 0.1 eV, so beside a steep edge they take in its tail.", "The rest of the states lies in shells that aren't named, such as most elements' outer s, or in no orbital, as between the atoms. Most metals' empty p shells aren't projected on, so their neighbours' counts and shares take in part of that weight.", "These states are calculated without spin–orbit coupling, which would split Tl 6p.", "The remaining notes are on the crystal's structure and ground state.", "r²SCAN+U can choose the wrong magnetic order, or give one to a crystal that really has none."], "caution": "The crystal's structure or ground state is in some doubt; see the notes after the results.", "structure": {"cell": {"a": 4.183, "b": 4.702, "c": 16.181}, "sites": [["Tl", "2a", 0, 0, 0], ["Cu", "4i", 0, 0, 0.3819], ["Cu", "4j", 0.5, 0, 0.2437], ["F", "2c", 0.5, 0.5, 0], ["F", "4i", 0, 0, 0.2557], ["F", "4j", 0.5, 0, 0.1249], ["F", "4j", 0.5, 0, 0.3655]], "relaxed_in": "r²SCAN+U (U = 3 eV on Cu)", "starting_structure": "a calculated one from the Alexandria database"}, "values": {"filled_shells": {"Tl 6s": {"electrons_per_atom": 1.9, "centre_eV": -4.38, "lower_mark_eV": -6.9, "upper_mark_eV": -2.8}, "Tl 6p": {"electrons_per_atom": 0.4, "centre_eV": -5.51, "lower_mark_eV": -6.9, "upper_mark_eV": -2.9}, "Cu 3d": {"electrons_per_atom": 9.5, "centre_eV": -3.01, "lower_mark_eV": -5.7, "upper_mark_eV": -1.7}, "F 2p": {"electrons_per_atom": 5.7, "centre_eV": -5.74, "lower_mark_eV": -7.4, "upper_mark_eV": -3.0}}, "states_at_the_fermi_level_per_eV_per_atom": 0.38, "mean_states_per_eV_per_atom_in_ranges_from_the_fermi_level": {"−1.5 to 0 eV": 0.13, "−0.3 to 0 eV": 0.36, "0 to 0.3 eV": 0.35, "0 to 1.5 eV": 0.11}, "shares_at_the_fermi_level_percent": {"Cu 3d": 82, "F 2p": 13, "the rest": 4}, "states_at_the_fermi_level_per_eV_per_atom_of_its_element": {"Tl 6s": 0.003, "Tl 6p": 0.018, "Cu 3d": 0.94, "F 2p": 0.088}}, "ground_state": {"method": "r²SCAN+U", "program": "our DFT code", "energy_above_hull_meV_per_atom": 107, "magnetic_order": "ferromagnetic", "kind_of_order_is_decided_in_this_method": false}, "notes_on_the_results": {"notes": ["Within 1.5 eV of the Fermi level the density of states, per eV and atom and averaged over about 0.1 eV, is highest (0.40) at −0.05 eV. It stays above half of that from −0.42 to +0.38 eV. Unaveraged, it is under 0.002, as in a gap or a very light band, from about +0.62 to +1.67 eV.", "The remaining notes are on the crystal's structure and ground state.", "The crystal's relaxation began in space group Imm2 with 12 atoms in the primitive cell, and ended within 0.03 Å of the higher symmetry of space group Immm.", "The lowest calculated mixture of competing phases rests on the fitted energy of Cu, with which that metal's compounds are usually off by 0.1 eV for each of its atoms, and seldom by over 0.3. Alloys and other metal-rich compounds of Cu are left out in r²SCAN+U, and one of them might lower the mixture.", "The magnetic order is undecided, since the lowest states are too close to rank with confidence.", "The electrons with a U may settle in several states, and this is the lowest that a search found in this cell.", "The crystal comes out as a metal with its U, which suits insulators: a U favours moments, and an order of charges or orbitals that would open a gap can be missed."]}, "run_times": {"this_property": ["Our DFT code, r²SCAN+U single point with density of states (12 atoms, 9×9×9 k-mesh, 16×16×16 k-mesh for the density of states, spin-polarised): 3.2 min on 16 vCPUs (Intel Xeon)."]}}